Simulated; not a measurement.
{"formula": "La2YGaN", "space_group": "P4/mmm", "property": "relaxed structure and formation energy", "method": {"name": "r²SCAN", "program": "dft", "known_error": "On compounds other than oxides and halides in our tests, it missed measured formation enthalpies by 0.06 eV per atom and volumes by 1.6% on average. Its competing phases and elements may have used any of our builds. Put on one zero, their energies agreed within 0.13 meV per atom in nine of ten, but about one magnetic run in fifty ended in another state."}, "notes": ["A learned potential took the relaxation's first steps, and DFT finished it. No distortion of lower symmetry was looked for, except any that an order of spins or orbitals brings, so the crystal may be unstable against one.", "The hull is built from a list of measured and predicted phases of these elements, in the same method. Most of those were relaxed by a learned potential and then loosely by DFT, which in a few left the potential's cell as it was.", "In our tests the cohesive energies of 22 transition metals missed by 0.4 eV per atom on average, and a compound carries its elements' errors in proportion.", "The states at the Fermi level are averaged over about 0.1 eV.", "Our list of phases has no other structure of this formula, so none was compared."], "values": {"formation_energy_eV_per_atom": -0.975, "energy_above_hull_meV_per_atom": 108, "cohesive_energy_eV_per_atom": 4.9, "band_gap_eV": 0.0, "states_at_fermi_level_per_eV_per_atom": 0.42, "unenhanced_sommerfeld_coefficient_mJ_per_K2_per_mol_of_atoms": 0.98, "density_g_per_cm3": 6.09, "volume_Å3_per_atom": 24.55, "magnetic_order": "none", "dimensions_of_bonding": 3, "is_polar": false, "nearest_neighbours_Å": {"Y–N": 2.39, "La–N": 2.53, "La–Ga": 3.48}, "neighbours": {"La": "2 N at 2.53 Å (180° apart), 4 Y at 3.48 Å, 4 Ga at 3.48 Å and 4 La at 3.58 Å", "Y": "2 N at 2.39 Å (180° apart), 8 La at 3.48 Å and 4 Ga at 3.58 Å", "Ga": "8 La at 3.48 Å and 4 Y at 3.58 Å [cuboctahedron]", "N": "2 Y at 2.39 Å and 4 La at 2.53 Å [NY₂La₄ octahedron]"}, "lowest_mixture_of_other_formulas": [{"formula": "La5Ga3", "space_group": "P4/ncc", "share_of_atoms": 0.4, "formation_energy_eV_per_atom": -0.557, "structure_is_from": "the Materials Project"}, {"formula": "YN", "space_group": "Fm-3m", "share_of_atoms": 0.4, "formation_energy_eV_per_atom": -1.959, "structure_is_from": "the Materials Project"}, {"formula": "La3Ga", "space_group": "P2_1/c", "share_of_atoms": 0.2, "formation_energy_eV_per_atom": -0.38, "structure_is_from": "our own calculations"}], "energy_above_that_mixture_meV_per_atom": 108}, "structure": {"cell": {"a": 5.065, "c": 4.783}, "sites": [["La", "2e", 0, 0.5, 0.5], ["Y", "1a", 0, 0, 0], ["Ga", "1c", 0.5, 0.5, 0], ["N", "1b", 0, 0, 0.5]], "relaxed_in": "r²SCAN", "before_relaxation": {"source": "a calculated one from the Alexandria database", "space_group": "P4/mmm", "cell": {"a": 5.071, "c": 4.8}, "sites": [["La", "2e", 0, 0.5, 0.5], ["Y", "1a", 0, 0, 0], ["Ga", "1c", 0.5, 0.5, 0], ["N", "1b", 0, 0, 0.5]]}}, "notes_on_the_results": {"notes": ["The formation energy is relative to double hcp La, hcp Y (ferromagnetic in r²SCAN, unlike the real metal; the moments lower that metal by about 40 meV per Y atom), α-Ga and N₂ molecules.", "No lower state came from starting with parallel spins."]}, "run_times": {"relaxation_and_ground_state": ["The learned potential PET-MAD, first guess at the structure, which DFT may not use (5 atoms): 14 s on 4 vCPUs (AMD EPYC).", "r²SCAN single point, 5 runs (5 atoms): from 7 s (250 k-points, light settings) to 14 s (686 k-points) on 4 vCPUs, summing to 52 s.", "r²SCAN relaxation (5 atoms, 320 k-points, 5 steps): 11 s on 4 vCPUs (Intel Xeon).", "r²SCAN single point with band energies (5 atoms, 360 k-points, bands at 183 k-points): 10 s on 4 vCPUs (AMD EPYC).", "Together these used 5.8 vCPU-minutes."]}}